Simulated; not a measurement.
{"formula": "Na2UZrN4", "space_group": "P2/m", "property": "spin–orbit splittings at the band edges", "method": {"name": "r²SCAN with spin–orbit coupling", "program": "dft", "known_error": "In our tests on 11 semiconductors with no atom heavier than tellurium, r²SCAN's split-off energies were typically 5% under the measured ones (in Carrier and Wei, arXiv:cond-mat/0403409), while its gaps are usually too narrow, and its spin splittings have had only one test against measurement (Sakano et al., arXiv:1205.3005)."}, "notes": ["The bands, and so the gap, were made self-consistent with spin–orbit coupling, with no atom moved.", "The crystal has an inversion, which with time reversal keeps every level twofold, so no band's spins are split.", "Coordinates of k are in the reciprocal axes of the conventional cell.", "The remaining notes are on the crystal's structure and ground state.", "In our tests against measurement, r²SCAN bound U₂N₃ too strongly, by 0.12 to 0.15 eV per atom, though it had UN's formation energy right.", "The gap in r²SCAN is typically 20 to 30% too narrow, by our tests.", "With spin–orbit coupling a gap in r²SCAN is usually too narrow, so it needn't be nearer the real one than the gap without."], "structure": {"cell": {"a": 5.756, "b": 3.428, "c": 5.926, "beta": 108.19}, "sites": [["Na", "1a", 0, 0, 0], ["Na", "1e", 0.5, 0.5, 0], ["U", "1f", 0, 0.5, 0.5], ["Zr", "1g", 0.5, 0, 0.5], ["N", "2m", 0.2235, 0, 0.6892], ["N", "2n", 0.2613, 0.5, 0.313]], "relaxed_in": "r²SCAN", "starting_structure": "a calculated one from the Alexandria database"}, "values": {"r²SCAN_gap_without_the_coupling_eV": 1.12, "r²SCAN_gap_with_the_coupling_eV": 0.84, "valence_top_at": "zone-boundary point k = (0.5, 0.5, 0)", "conduction_bottom_at": "zone-boundary point k = (0.5, 0, −0.5)", "valence_spin_splitting_meV": 0, "valence_spin_splitting_coefficient_α_eV_Å": 0, "conduction_spin_splitting_meV": 0, "conduction_spin_splitting_coefficient_α_eV_Å": 0}, "ground_state": {"method": "r²SCAN", "program": "dft", "energy_above_hull_meV_per_atom": 0, "magnetic_order": "none"}, "notes_on_the_results": {"notes": ["Without the coupling, neither edge is a threefold level that lies clear of the other bands, so no split-off energy is given."]}, "run_times": {"this_property": ["r²SCAN+SOC single point with band energies (8 atoms, 80 k-points, with a search for the band edges over many further k-points): 9 s on 16 vCPUs (Intel Xeon)."]}}